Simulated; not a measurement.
{"formula": "SrV2O6", "space_group": "P-31m", "property": "infrared spectrum", "method": {"name": "r²SCAN, from the harmonic vibrations at Γ and the Born charges", "program": "dft", "known_error": "In our tests of r²SCAN on 200 measured infrared and Raman lines of 41 crystals, half of the frequencies were within 1.6% and nine in ten within 7%, soft ones worst, but no intensity was compared with a measurement."}, "notes": ["By symmetry, the optical modes are 2A1g + 4Eg, seen in Raman spectra alone; 3A2u + 4Eu, seen in infrared spectra alone; and A1u + 2A2g, seen in neither.", "Only a few kinds of bond are examined in naming a mode's motion, so it may also stretch others.", "The lines are at their harmonic, transverse frequencies, and a negative one is imaginary. Stability away from Γ wasn't calculated. Intensities are areas, averaged over directions and for a mole of the formula as it's written. A relative one has the largest as 100, and is null where symmetry forbids the line. Brackets give the direction of the field that is absorbed. Only the main shares of the kinetic energy are given.", "The remaining notes are on the crystal's structure and ground state.", "The gap in r²SCAN is typically 20 to 30% too narrow, by our tests."], "caution": "Some of these results are doubtful; see the notes after them.", "values": {"infrared_active_lines": 7, "strongest_line_cm-1": null, "as_calculated_for_the_unstable_structure": {"strongest_line_cm-1": 159, "its_intensity_km_per_mol": 10190, "total_intensity_km_per_mol": 16795, "highest_polar_longitudinal_frequency_cm-1": 740, "lines": [{"frequency_cm-1": -296, "symmetry": "A2g", "relative_intensity": null, "raman_active": false, "kinetic_energy": "V 99%"}, {"frequency_cm-1": 116, "symmetry": "Eu (⊥ c)", "relative_intensity": 27, "raman_active": false, "kinetic_energy": "Sr 60%, O 38%"}, {"frequency_cm-1": 118, "symmetry": "A2u (∥ c)", "relative_intensity": 2, "raman_active": false, "kinetic_energy": "O 49%, Sr 48%"}, {"frequency_cm-1": 159, "symmetry": "Eu (⊥ c)", "relative_intensity": 100, "raman_active": false, "kinetic_energy": "V 59%, O 32%", "motion": "stretches V–O"}, {"frequency_cm-1": 168, "symmetry": "Eg", "relative_intensity": null, "raman_active": true, "kinetic_energy": "O 100%"}, {"frequency_cm-1": 208, "symmetry": "A1g", "relative_intensity": null, "raman_active": true, "kinetic_energy": "O 100%"}, {"frequency_cm-1": 245, "symmetry": "A2u (∥ c)", "relative_intensity": 0, "raman_active": false, "kinetic_energy": "O 64%, Sr 22%"}, {"frequency_cm-1": 332, "symmetry": "Eg", "relative_intensity": null, "raman_active": true, "kinetic_energy": "V 76%, O 24%"}, {"frequency_cm-1": 400, "symmetry": "Eu (⊥ c)", "relative_intensity": 24, "raman_active": false, "kinetic_energy": "O 100%"}, {"frequency_cm-1": 483, "symmetry": "Eu (⊥ c)", "relative_intensity": 0, "raman_active": false, "kinetic_energy": "O 97%"}, {"frequency_cm-1": 508, "symmetry": "Eg", "relative_intensity": null, "raman_active": true, "kinetic_energy": "O 89%"}, {"frequency_cm-1": 517, "symmetry": "A2g", "relative_intensity": null, "raman_active": false, "kinetic_energy": "O 99%", "motion": "stretches V–O"}, {"frequency_cm-1": 619, "symmetry": "A2u (∥ c)", "relative_intensity": 11, "raman_active": false, "kinetic_energy": "O 53%, V 46%", "motion": "stretches V–O"}, {"frequency_cm-1": 679, "symmetry": "Eg", "relative_intensity": null, "raman_active": true, "kinetic_energy": "O 87%", "motion": "stretches V–O"}, {"frequency_cm-1": 722, "symmetry": "A1g", "relative_intensity": null, "raman_active": true, "kinetic_energy": "O 100%", "motion": "stretches V–O"}, {"frequency_cm-1": 750, "symmetry": "A1u", "relative_intensity": null, "raman_active": false, "kinetic_energy": "O 100%", "motion": "stretches V–O"}]}}, "structure": {"cell": {"a": 4.973, "c": 5.33}, "sites": [["Sr", "1a", 0, 0, 0], ["V", "2d", "1/3", "2/3", 0.5], ["O", "6k", 0.3969, 0, 0.2993]], "relaxed_in": "r²SCAN", "starting_structure": "a calculated one from the Open Quantum Materials Database"}, "ground_state": {"method": "r²SCAN", "program": "dft", "energy_above_hull_meV_per_atom": 80, "magnetic_order": "none"}, "notes_on_the_results": {"notes": ["No line or strength counts as a value, since the structure is unstable.", "The Born charges, as means over directions and each element's atoms, are 2.86 for Sr, 6.51 for V and −2.65 for O. A line's dipole needn't follow from the mean Born charges, since their principal values run from 2.71 to 8.41 for V and from −4.95 to −0.93 for O.", "An imaginary frequency means that in r²SCAN the crystal would distort along that vibration. Moving the atoms along the vibration at 296i cm⁻¹ would lower the space group to P-3.", "The remaining notes are on the crystal's structure and ground state.", "The crystal lies 80 meV per atom above another structure of this formula, a measured one (COD 1540209) in space group Pnma."]}, "run_times": {"this_property": ["r²SCAN DFPT Γ-point phonons, permittivity and Born charges with their ground state (9 atoms, 150 k-points, further k-points of its own for the field's response): 15 s on 16 vCPUs (Intel Xeon)."]}}